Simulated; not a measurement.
{"formula": "Y3Sn5Bi2", "space_group": "Cmmm", "property": "Bader charges", "method": {"name": "r²SCAN+rVV10, with Bader's analysis of the density", "program": "our DFT code", "known_error": "In our tests on over 100 crystals, our DFT code's and VASP's mean charges of an element differed by 0.01 e in the median, and by about 0.3 e at most, in perchlorates, where our DFT code's match a calculation with all the electrons."}, "notes": ["Sites are numbered by element in the order of the structure's list, and are given only where an element's atoms differ by 0.05 e or more.", "A Bader charge is not an oxidation state: in a salt it's usually smaller, and in an alloy it also counts how the atoms share the space.", "Our own script averages the atoms' charges, and gives any maximum of the density on a bond between two like atoms of a non-metal or metalloid to those atoms.", "Electrons between the atoms, as in an electride, count as an atom's unless the density has a maximum there.", "The values leave out spin–orbit coupling."], "structure": {"cell": {"a": 4.51, "b": 26.734, "c": 4.456}, "sites": [["Y", "2a", 0, 0, 0], ["Y", "4j", 0, 0.3107, 0.5], ["Sn", "2c", 0.5, 0, 0.5], ["Sn", "4i", 0, 0.2129, 0], ["Sn", "4i", 0, 0.4036, 0], ["Bi", "4j", 0, 0.0961, 0.5]], "relaxed_in": "r²SCAN+rVV10", "starting_structure": "a calculated one, made by putting other elements into a structure from the Materials Project or the Crystallography Open Database and relaxing it with the learned potential PET-OMat"}, "values": {"mean_charges_e": {"Y": 1.54, "Sn": -0.69, "Bi": -0.58}, "charges_of_unlike_sites_e": {"Sn1": -0.54, "Sn2": -1.04, "Sn3": -0.43}, "mean_basin_volumes_Å3": {"Y": 17.5, "Sn": 30.7, "Bi": 31.5}}, "ground_state": {"method": "r²SCAN+rVV10", "program": "our DFT code", "energy_above_hull_meV_per_atom": 93, "magnetic_order": "none"}, "run_times": {"this_property": ["Our DFT code, r²SCAN+rVV10 single point with Bader charges (10 atoms, 324 k-points): 12 s on 16 vCPUs (AMD EPYC)."]}}